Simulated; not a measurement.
{"formula": "SrNi5Ge3", "space_group": "Cmcm", "property": "Bader charges", "method": {"name": "r²SCAN, with Bader's analysis of the density", "program": "our DFT code", "known_error": "In our tests on over 100 crystals, our DFT code's and VASP's mean charges of an element differed by 0.01 e in the median, and by about 0.3 e at most, in perchlorates, where our DFT code's match a calculation with all the electrons."}, "notes": ["Sites are numbered by element in the order of the structure's list, and are given only where an element's atoms differ by 0.05 e or more.", "A Bader charge is not an oxidation state: in a salt it's usually smaller, and in an alloy it also counts how the atoms share the space.", "Our own script averages the atoms' charges, and gives any maximum of the density on a bond between two like atoms of a non-metal or metalloid to those atoms.", "Electrons between the atoms, as in an electride, count as an atom's unless the density has a maximum there."], "structure": {"cell": {"a": 3.762, "b": 12.085, "c": 11.847}, "sites": [["Sr", "4c", 0, 0.1674, 0.25], ["Ni", "4a", 0, 0, 0], ["Ni", "8f", 0, 0.1921, 0.5641], ["Ni", "8f", 0, 0.4485, 0.1431], ["Ge", "4c", 0, 0.8947, 0.25], ["Ge", "8f", 0, 0.38, 0.5406]], "relaxed_in": "r²SCAN", "starting_structure": "a calculated one from the Alexandria database"}, "values": {"mean_charges_e": {"Sr": 1.39, "Ni": -0.18, "Ge": -0.16}, "charges_of_unlike_sites_e": {"Ni1": -0.1, "Ni2": -0.18, "Ni3": -0.22}, "mean_basin_volumes_Å3": {"Sr": 18.0, "Ni": 13.3, "Ge": 16.8}}, "ground_state": {"method": "r²SCAN", "program": "our DFT code", "energy_above_hull_meV_per_atom": 0, "magnetic_order": "none"}, "run_times": {"this_property": ["Our DFT code, r²SCAN single point with Bader charges (18 atoms, 324 k-points): 33 s on 16 vCPUs (AMD EPYC)."]}}